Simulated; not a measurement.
{"formula": "TlNpTiO6", "space_group": "P312", "property": "relaxed structure and formation energy", "method": {"name": "r²SCAN", "program": "dft", "known_error": "On compounds of Pa to Cm in our tests, with or without rVV10, it missed over 50 measured formation enthalpies by 0.07 to 0.08 eV per atom and 147 volumes by 2.2% on average."}, "notes": ["A learned potential took the relaxation's first steps, and DFT finished it. No distortion of lower symmetry was looked for, except any that an order of spins or orbitals brings, so the crystal may be unstable against one.", "The values with spin–orbit coupling rest on a further run, with no atom moved. All the others leave it out. With Pa to Cm we haven't tested the coupling's effect on the formation energy against measurement, and it can differ much between functionals and between programs.", "The hull is built from a list of measured and predicted phases of these elements, in the same method. Most of those were relaxed by a learned potential and then loosely by DFT, which in a few left the potential's cell as it was.", "In our tests the cohesive energies of 22 transition metals missed by 0.4 eV per atom on average, and a compound carries its elements' errors in proportion.", "In our tests the cohesive energies of Th to Cm missed by up to 1 eV per atom.", "Without spin–orbit coupling, which lowers free atoms of Tl, Pb, Bi and Po, the cohesive energy is too high.", "Our list of phases has no other structure of this formula, so none was compared.", "Neptunium has no stable isotope, so this crystal is radioactive.", "Its two gaps alone don't show whether spin–orbit coupling has inverted the bands.", "Where empty 5f levels set the gap, that in r²SCAN can be far narrower than a hybrid functional's, and we haven't tested it against measurement.", "With spin–orbit coupling a gap in r²SCAN is usually too narrow, unless the bands are inverted, so it needn't be nearer the real one than the gap without."], "structure": {"cell": {"a": 5.394, "c": 5.994}, "sites": [["Tl", "1a", 0, 0, 0], ["Np", "1d", "1/3", "2/3", 0.5], ["Ti", "1f", "2/3", "1/3", 0.5], ["O", "6l", 0.3902, 0.0062, 0.3206]], "relaxed_in": "r²SCAN", "before_relaxation": {"source": "a calculated one from the Alexandria database", "space_group": "P312", "cell": {"a": 5.44, "c": 6.129}, "sites": [["Tl", "1a", 0, 0, 0], ["Np", "1d", "1/3", "2/3", 0.5], ["Ti", "1f", "2/3", "1/3", 0.5], ["O", "6l", 0.3907, 0.0056, 0.3226]]}}, "values": {"formation_energy_eV_per_atom": -2.528, "energy_above_hull_meV_per_atom": 112, "cohesive_energy_eV_per_atom": 5.66, "band_gap_eV": 1.06, "gap_is_direct": false, "least_direct_gap_eV": 1.11, "density_g_per_cm3": 6.44, "volume_Å3_per_atom": 16.78, "magnetic_order": "none", "formation_energy_with_spin_orbit_eV_per_atom": -2.55, "band_gap_with_spin_orbit_eV": 0.72, "least_direct_gap_with_spin_orbit_eV": 0.77, "dimensions_of_bonding": 3, "is_polar": false, "nearest_neighbours_Å": {"Ti–O": 1.97, "Np–O": 2.01, "Tl–O": 2.84}, "neighbours": {"Tl": "6 O at 2.84 Å [TlO₆ octahedron, angles 79 to 102°]", "Np": "6 O at 2.01 Å [NpO₆ octahedron, angles 76 to 98°]", "Ti": "6 O at 1.97 Å [TiO₆ octahedron, angles 78 to 98°]", "O": "1 Ti at 1.97 Å, 1 Np at 2.01 Å and 1 Tl at 2.84 Å"}, "shortest_distances_of_other_pairs_Å": {"Np–Ti": 3.11}, "lowest_mixture_of_other_formulas": [{"formula": "Tl2Np2O7", "space_group": "Imma", "share_of_atoms": 0.306, "formation_energy_eV_per_atom": -2.484, "structure_is_by_analogy": true}, {"formula": "TiO2", "space_group": "I4_1/amd", "share_of_atoms": 0.25, "formation_energy_eV_per_atom": -3.326, "structure_is_from": "the Materials Project"}, {"formula": "NpO3", "space_group": "I4/mcm", "share_of_atoms": 0.222, "formation_energy_eV_per_atom": -2.971, "structure_is_by_analogy": true}, {"formula": "Tl2TiO5", "space_group": "Pnma", "share_of_atoms": 0.222, "formation_energy_eV_per_atom": -1.748, "structure_is_from": "Alexandria"}], "energy_above_that_mixture_meV_per_atom": 112}, "notes_on_the_results": {"notes": ["Through its 6 O, Tl shares corners with 6 Np and 6 Ti. Through its 6 O, Np shares edges with 3 Ti, and corners with 6 Tl. Through its 6 O, Ti shares edges with 3 Np, and corners with 6 Tl.", "The formation energy is relative to hcp Tl, α-Np, ω-Ti (lower in r²SCAN than its usual form) and O₂ molecules.", "The TiO₂ in the mixture lies 14 meV per atom below its usual form, which is in space group P4_2/mnm (COD 9001681).", "No moments survive from a start with parallel spins.", "The band gap is indirect, from a point near k = (0.34, 0.33, 0.49) to Γ. The least direct gap lies at a point near k = (0.34, 0.33, 0.49). Here k is in the reciprocal axes of the conventional cell."]}, "run_times": {"relaxation_and_ground_state": ["The learned potential PET-OMat, first guess at the structure, which DFT may not use (9 atoms): 11 s on 4 vCPUs (Intel Xeon).", "r²SCAN single point, 2 runs (9 atoms): 11 s (4×4×4 k-mesh) and 24 s (81 k-points, spin-polarised) on 4 vCPUs (Intel Xeon).", "r²SCAN single point (9 atoms, 81 k-points, spin-polarised): 28 s on 16 vCPUs (Intel Xeon).", "r²SCAN relaxation (9 atoms, 81 k-points, 8 steps): 64 s on 4 vCPUs (Intel Xeon).", "r²SCAN relaxation (9 atoms, 7×7×7 k-mesh, 2 steps): 15 s on 16 vCPUs (Intel Xeon).", "r²SCAN single point with band energies, 3 runs (9 atoms, 81 k-points): from 21 s (bands at 48 k-points) to 23 s (bands at 26 k-points) on 4 vCPUs (Intel Xeon), summing to 66 s.", "r²SCAN+SOC single point with band energies (9 atoms, 4×4×4 k-mesh, bands at 10 k-points): 66 s on 4 vCPUs (Intel Xeon).", "r²SCAN+SOC single point with band energies (9 atoms, 4×4×4 k-mesh, with a search for the band edges over many further k-points): 48 s on 16 vCPUs (Intel Xeon).", "Together these used 40 vCPU-minutes."]}}